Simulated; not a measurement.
{"formula": "C8H11CdN9O10", "space_group": "P-1", "property": "electric field gradients and quadrupole couplings", "method": {"name": "r²SCAN+rVV10", "program": "dft", "known_error": "In our tests on 74 crystals, 83 quadrupole couplings of various elements lay typically 10% from the measured ones, and within 25% four times in five, though small ones can be far off."}, "notes": ["The gradients are for atoms at rest. Vzz is the tensor's principal value of largest size. A coupling is the size of eQVzz/h, for the isotope's tabulated quadrupole moment Q (Stone, IAEA, INDC(NDS)-0833, 2021). A site's number counts its element's sites in the structure's order.", "Our tests had no ²H, and no ¹⁴N in a molecule. Where water or a CH₃, NH₃ or NH₄ group turns, a measured coupling is an average, and can be far smaller.", "The remaining notes are on the crystal's structure and ground state.", "In a crystal of molecules, the gap in r²SCAN+rVV10 was typically 35 to 45% narrower than by G₀W₀ in our tests."], "caution": "Some of these results are doubtful; see the notes after them.", "structure": {"cell": {"a": 7.549, "b": 9.955, "c": 10.395, "alpha": 114.64, "beta": 94.34, "gamma": 93.71}, "sites": [["Cd", "2i", 0.0137, 0.033, 0.3213], ["C", "2i", -0.0024, 0.6276, 0.2307], ["C", "2i", 0.0581, 0.5237, 0.8346], ["C", "2i", 0.0955, 0.2708, 0.6578], ["C", "2i", 0.1442, 0.3442, 0.353], ["C", "2i", 0.2129, 0.5808, 0.8057], ["C", "2i", 0.2677, 0.33, 0.6439], ["C", "2i", 0.3172, 0.1747, 0.8643], ["C", "2i", 0.3375, 0.4857, 0.7194], ["O", "2i", 0.004, 0.29, 0.38], ["O", "2i", 0.0299, 0.139, 0.5814], ["O", "2i", 0.1611, 0.1463, 0.8852], ["O", "2i", 0.1546, 0.8142, 0.9558], ["O", "2i", 0.2086, 0.8123, 0.2408], ["O", "2i", 0.2482, 0.583, 0.1151], ["O", "2i", 0.3159, 0.1104, 0.4545], ["O", "2i", 0.3744, 0.7973, 0.8301], ["O", "2i", 0.4566, 0.7367, 0.4196], ["O", "2i", 0.4885, 0.5346, 0.7102], ["N", "2i", 0.158, 0.6771, 0.1951], ["N", "2i", 0.1901, 0.1049, 0.1785], ["N", "2i", 0.2054, 0.4882, 0.4225], ["N", "2i", 0.2401, 0.2588, 0.2492], ["N", "2i", 0.2507, 0.7394, 0.8675], ["N", "2i", 0.2924, 0.9507, 0.6527], ["N", "2i", 0.3797, 0.2321, 0.556], ["N", "2i", 0.3948, 0.0793, 0.7524], ["N", "2i", 0.4188, 0.301, 0.9504], ["H", "2i", 0.0236, 0.4006, 0.0929], ["H", "2i", 0.1334, 0.0803, 0.0779], ["H", "2i", 0.1308, 0.5597, 0.4922], ["H", "2i", 0.3027, 0.052, 0.167], ["H", "2i", 0.3182, 0.5276, 0.3963], ["H", "2i", 0.3121, 0.9387, 0.5529], ["H", "2i", 0.3326, 0.8605, 0.6648], ["H", "2i", 0.3618, 0.3011, 0.2376], ["H", "2i", 0.3639, 0.3754, 0.0326], ["H", "2i", 0.462, 0.6694, 0.0749], ["H", "2i", 0.5223, 0.1027, 0.7366]], "relaxed_in": "r²SCAN+rVV10", "starting_structure": "a measured one from the Crystallography Open Database"}, "values": {"sites": {"Cd": {"Vzz_1e21_V_per_m2": -7.2, "asymmetry": 0.16}, "C1": {"Vzz_1e21_V_per_m2": 2.9, "asymmetry": 0.22}, "C2": {"Vzz_1e21_V_per_m2": 4.33, "asymmetry": 0.2}, "C3": {"Vzz_1e21_V_per_m2": 3.3, "asymmetry": 0.35}, "C4": {"Vzz_1e21_V_per_m2": 2.64, "asymmetry": 0.19}, "C5": {"Vzz_1e21_V_per_m2": 2.84, "asymmetry": 0.36}, "C6": {"Vzz_1e21_V_per_m2": 3.14, "asymmetry": 0.24}, "C7": {"Vzz_1e21_V_per_m2": 2.68, "asymmetry": 0.26}, "C8": {"Vzz_1e21_V_per_m2": 3.34, "asymmetry": 0.14}, "O1": {"Vzz_1e21_V_per_m2": 11.8, "asymmetry": 0.82, "isotope": "17O", "quadrupole_coupling_size_MHz": 7.27, "highest_NQR_line_MHz": 1.98}, "O2": {"Vzz_1e21_V_per_m2": -16.0, "asymmetry": 0.41, "isotope": "17O", "quadrupole_coupling_size_MHz": 9.93, "highest_NQR_line_MHz": 2.89}, "O3": {"Vzz_1e21_V_per_m2": 11.5, "asymmetry": 0.99, "isotope": "17O", "quadrupole_coupling_size_MHz": 7.12, "highest_NQR_line_MHz": 1.89}, "O4": {"Vzz_1e21_V_per_m2": -21.3, "asymmetry": 0.8, "isotope": "17O", "quadrupole_coupling_size_MHz": 13.2, "highest_NQR_line_MHz": 3.61}, "O5": {"Vzz_1e21_V_per_m2": -20.4, "asymmetry": 0.99, "isotope": "17O", "quadrupole_coupling_size_MHz": 12.6, "highest_NQR_line_MHz": 3.35}, "O6": {"Vzz_1e21_V_per_m2": 20.1, "asymmetry": 0.94, "isotope": "17O", "quadrupole_coupling_size_MHz": 12.5, "highest_NQR_line_MHz": 3.33}, "O7": {"Vzz_1e21_V_per_m2": 20.8, "asymmetry": 0.91, "isotope": "17O", "quadrupole_coupling_size_MHz": 12.9, "highest_NQR_line_MHz": 3.45}, "O8": {"Vzz_1e21_V_per_m2": -22.3, "asymmetry": 0.77, "isotope": "17O", "quadrupole_coupling_size_MHz": 13.8, "highest_NQR_line_MHz": 3.8}, "O9": {"Vzz_1e21_V_per_m2": -21.9, "asymmetry": 0.79, "isotope": "17O", "quadrupole_coupling_size_MHz": 13.6, "highest_NQR_line_MHz": 3.71}, "O10": {"Vzz_1e21_V_per_m2": -16.5, "asymmetry": 0.24, "isotope": "17O", "quadrupole_coupling_size_MHz": 10.2, "highest_NQR_line_MHz": 3.03}, "N1": {"Vzz_1e21_V_per_m2": 2.16, "asymmetry": 0.69, "Vzz_axis": "at 29° to its shortest bond (to O)", "isotope": "14N", "quadrupole_coupling_size_MHz": 1.07, "highest_NQR_line_MHz": 0.986}, "N2": {"Vzz_1e21_V_per_m2": -9.55, "asymmetry": 0.9, "Vzz_axis": "at 63° to the line to its nearest atom, an H", "isotope": "14N", "quadrupole_coupling_size_MHz": 4.72, "highest_NQR_line_MHz": 4.6}, "N3": {"Vzz_1e21_V_per_m2": -7.77, "asymmetry": 0.4, "Vzz_axis": "at 87° to the line to its nearest atom, an H", "isotope": "14N", "quadrupole_coupling_size_MHz": 3.84, "highest_NQR_line_MHz": 3.27}, "N4": {"Vzz_1e21_V_per_m2": -11.6, "asymmetry": 0.65, "Vzz_axis": "at 84° to the line to its nearest atom, an H", "isotope": "14N", "quadrupole_coupling_size_MHz": 5.71, "highest_NQR_line_MHz": 5.21}, "N5": {"Vzz_1e21_V_per_m2": -1.98, "asymmetry": 0.48, "Vzz_axis": "at 60° to its shortest bond (to O)", "isotope": "14N", "quadrupole_coupling_size_MHz": 0.979, "highest_NQR_line_MHz": 0.852}, "N6": {"Vzz_1e21_V_per_m2": -10.2, "asymmetry": 0.91, "Vzz_axis": "at 64° to the line to its nearest atom, an H", "isotope": "14N", "quadrupole_coupling_size_MHz": 5.05, "highest_NQR_line_MHz": 4.94}, "N7": {"Vzz_1e21_V_per_m2": 2.02, "asymmetry": 0.84, "Vzz_axis": "at 36° to its shortest bond (to O)", "isotope": "14N", "quadrupole_coupling_size_MHz": 0.999, "highest_NQR_line_MHz": 0.958}, "N8": {"Vzz_1e21_V_per_m2": -12.3, "asymmetry": 0.48, "Vzz_axis": "at 88° to the line to its nearest atom, an H", "isotope": "14N", "quadrupole_coupling_size_MHz": 6.1, "highest_NQR_line_MHz": 5.31}, "N9": {"Vzz_1e21_V_per_m2": -8.58, "asymmetry": 0.27, "Vzz_axis": "at 87° to the line to its nearest atom, an H", "isotope": "14N", "quadrupole_coupling_size_MHz": 4.24, "highest_NQR_line_MHz": 3.47}, "H1": {"Vzz_1e21_V_per_m2": 2.74, "asymmetry": 0.01, "isotope": "2H", "quadrupole_coupling_size_MHz": 0.19, "highest_NQR_line_MHz": 0.143}, "H2": {"Vzz_1e21_V_per_m2": 3.32, "asymmetry": 0.13, "isotope": "2H", "quadrupole_coupling_size_MHz": 0.229, "highest_NQR_line_MHz": 0.179}, "H3": {"Vzz_1e21_V_per_m2": 3.21, "asymmetry": 0.2, "isotope": "2H", "quadrupole_coupling_size_MHz": 0.222, "highest_NQR_line_MHz": 0.177}, "H4": {"Vzz_1e21_V_per_m2": 3.49, "asymmetry": 0.13, "isotope": "2H", "quadrupole_coupling_size_MHz": 0.241, "highest_NQR_line_MHz": 0.189}, "H5": {"Vzz_1e21_V_per_m2": 3.19, "asymmetry": 0.19, "isotope": "2H", "quadrupole_coupling_size_MHz": 0.22, "highest_NQR_line_MHz": 0.176}, "H6": {"Vzz_1e21_V_per_m2": 3.38, "asymmetry": 0.16, "isotope": "2H", "quadrupole_coupling_size_MHz": 0.233, "highest_NQR_line_MHz": 0.184}, "H7": {"Vzz_1e21_V_per_m2": 3.36, "asymmetry": 0.15, "isotope": "2H", "quadrupole_coupling_size_MHz": 0.232, "highest_NQR_line_MHz": 0.183}, "H8": {"Vzz_1e21_V_per_m2": 2.93, "asymmetry": 0.24, "isotope": "2H", "quadrupole_coupling_size_MHz": 0.203, "highest_NQR_line_MHz": 0.164}, "H9": {"Vzz_1e21_V_per_m2": 3.64, "asymmetry": 0.18, "isotope": "2H", "quadrupole_coupling_size_MHz": 0.251, "highest_NQR_line_MHz": 0.2}, "H10": {"Vzz_1e21_V_per_m2": 3.23, "asymmetry": 0.21, "isotope": "2H", "quadrupole_coupling_size_MHz": 0.223, "highest_NQR_line_MHz": 0.179}, "H11": {"Vzz_1e21_V_per_m2": 3.3, "asymmetry": 0.22, "isotope": "2H", "quadrupole_coupling_size_MHz": 0.228, "highest_NQR_line_MHz": 0.184}}}, "ground_state": {"method": "r²SCAN+rVV10", "program": "dft", "energy_above_hull_meV_per_atom": 397, "magnetic_order": "none"}, "notes_on_the_results": {"notes": ["By Löwdin's projections, N4's p orbital along the axis of Vzz holds 1.69 electrons, and the two across it 1.17 each on average; N6's p orbital along the axis of Vzz holds 1.74 electrons, and the two across it 1.19 each on average; N8's p orbital along the axis of Vzz holds 1.71 electrons, and the two across it 1.16 each on average. These counts move charge from anions to cations, so they compare only between sites with like neighbours, and to about 0.03 electron. In our tests such counts followed large changes of a gradient, but not always those of about 10%.", "Where the asymmetry is near 1, Vzz's sign and axis say little."]}, "run_times": {"this_property": ["r²SCAN+rVV10 single point with electric field gradients (78 atoms, 60 k-points): 66 s on 16 vCPUs (Intel Xeon).", "r²SCAN+rVV10 single point (78 atoms, 60 k-points): 92 s on 16 vCPUs (Intel Xeon).", "Together these used 42 vCPU-minutes."]}}